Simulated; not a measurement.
{"formula": "Bi2Ge3O9", "space_group": "P6_3/m", "property": "point defect", "of": {"defect": "Al on Ge's site"}, "method": {"name": "r²SCAN supercell at one k-point, searched from several starting structures in PBEsol, relaxed in VASP, given its energies by single points in our DFT code, corrected for its size, and set against HSE06's band edges", "program": "VASP 6.6.1 for the supercells' structures, with our DFT code for their energies, our DFT code for the band edges and the permittivity, and pydefect 0.10.1 for the correction", "known_error": "Twenty-four acceptors' levels were 0.26 eV from measured ones on average, and mostly too deep, and localised holes were up to 0.8 eV too deep; formation energies were 0.5 eV off for Schottky and Frenkel pairs, nearly all in halides, and a like calculation of neutral oxygen vacancies was 0.8 eV off. All those tests but the oxygen vacancies' had VASP's energies for the supercells, and not our DFT code's. The cells weren't relaxed again in our DFT code, which would usually change the energies only slightly. A capture's relaxation and emission peak are more sensitive to that."}, "notes": ["Charges from +1 to −1 were calculated, in a supercell of 84 atoms whose images lie 9.9 Å apart. There, at one mean-value k-point, away from Γ, VASP relaxed eight defect structures with PBEsol, and then, with r²SCAN, the best at each charge that the defect held. A relaxation stops, often at its first step in the second functional, once it is predicted to gain under 4 meV more in the first or 8 meV in the second, and that gain is counted. One that runs out of steps may have up to 50 meV left. The size correction (after Kumagai and Oba) uses a static permittivity of 8.5 to 11.9 by axis.", "Only the nearest neighbours are listed, so longer bonds may be left out. In such a compound of Bi, HSE06's gap may be too wide as well as too narrow, and the levels' depths err with it. The edges' error also passes into the formation energies of charged states, and of those with a shallow or localised carrier.", "The remaining notes are on the crystal's structure and ground state.", "With spin–orbit coupling a gap in r²SCAN is usually too narrow, so it needn't be nearer the real one than the gap without."], "caution": "Some of these results are doubtful; see the notes after them.", "structure": {"cell": {"a": 7.001, "c": 9.904}, "sites": [["Bi", "4f", "1/3", "2/3", 0.0265], ["Ge", "6h", 0.2915, 0.0745, 0.25], ["O", "6h", 0.0662, 0.7999, 0.25], ["O", "12i", 0.0787, 0.6507, 0.603]], "relaxed_in": "r²SCAN", "starting_structure": "a measured one from the Crystallography Open Database"}, "values": {"host_band_gap_eV": 4.53, "stable_charges": null, "transition_levels": [{"charges": "0/-1", "above_valence_band_eV": 0.93, "below_conduction_band_eV": 3.6, "kind": "hole localised at the defect"}], "formation_energy_with_fermi_level_at_valence_band_top_eV": {"+1": null, "0": 1.81, "-1": 2.74}, "formation_energy_with_fermi_level_in_mid_gap_eV": 0.48, "growth_for_these_energies": {"favours_the_defect": "most", "chemical_potentials_from_elements_at_0_K_eV": {"Al": -6.67, "Ge": -3.25}, "in_equilibrium_with": ["the phases into which the crystal would decompose, in its place", "O₂ gas at 1000 K and 1 bar", "solid Bi₄Ge₃O₁₂ from the Materials Project", "solid Al₂GeO₅ (structure by analogy)"]}, "unpaired_electrons": {"0": 1, "-1": 0}, "capture_of_a_carrier": {"charge_before": 0, "captures": "electron", "zero_phonon_line_eV": 3.6, "relaxation_energy_eV": 1.22, "mean_phonon_energy_meV": 48, "huang_rhys_factor": null, "classical_barrier_to_nonradiative_capture_eV": 1.16, "emission_peak_if_radiative_eV": 2.38, "emission_width_at_300_K_eV": 0.67}}, "ground_state": {"method": "r²SCAN", "program": "our DFT code", "energy_above_hull_meV_per_atom": 21, "magnetic_order": "none"}, "notes_on_the_results": {"notes": ["Aligned by the mean electrostatic potential, HSE06's valence-band top lies 0.55 eV below r²SCAN's, and its conduction-band bottom 0.29 eV above r²SCAN's, whose gap is 3.69 eV with the supercell's settings. These values leave out spin–orbit coupling, which narrows the ground state's gap by 0.15 eV. Unless it is said below, a deep level stays put while those edges move, so its depth changes by that edge's shift.", "The formation energies and levels are from single points in our DFT code with r²SCAN, at the same k-point, on the structures that VASP relaxed: the perfect cell's and the defect's at charges of +1, 0 and −1, and also as the trapped hole distorts it. The elements' energies are our DFT code's too, as the chemical potentials are. The structures, the spins, the orbitals that decide which states count and the relaxation that follows a capture are VASP's. So are r²SCAN's own gap and band edges above, and the energy by which the perfect crystal traps a carrier, which therefore compares only roughly with the energies here.", "At the level (0/−1) the hole is localised on a single O (one with 1 Al and 2 Bi neighbours). Its energy is taken from the orbital that it empties, in the distorted cell with that orbital filled, since r²SCAN would spread it out, and moves with the valence-band top from r²SCAN to HSE06. It isn't known whether the defect can turn positive, since no starting structure put a second hole into the first one's distortion.", "At a charge of −1, it has 4 O at 1.75 Å, where Ge had 4 O at 1.73 to 1.78 Å. At a charge of 0 the defect has the localised hole. 81% of its orbital is on one O. The O's bond to Al, of 1.75 Å, lengthens by 0.05 Å, and its 2 bonds to Bi, of 2.10 to 2.58 Å, lengthen by between 0.17 and 0.42 Å. The O moves 0.21 Å relative to those neighbours.", "At a charge of +1 it or the atoms near it can rearrange, but the best such structure that was found didn't come out stable: it has 4 O at 1.73 to 1.87 Å, where Ge had 4 O at 1.73 to 1.78 Å, and lies 0.7 Å off the site, and 2 O atoms have moved 1.2 Å off their sites.", "These energies put the crystal 21 meV per atom above its competing phases of other formulas, which is within the functional's error, so it is taken as level with them, which narrows the chemical potentials' range or fixes them.", "At a charge of 0 the defect can capture an electron from the conduction-band bottom, which frees 3.60 eV. The atoms then move, by 6.5 amu^½ Å in mass-weighted distance, and give 1.22 eV to phonons, so the emission peaks at 2.38 eV. Of that relaxation, 0.33 eV is the correction for the cell's size, mostly for the ions' polarisation beyond it. The motion and its forces are only those within the cell. By the forces that set off that motion, the phonons' mean energy is 48 meV, and so the Huang–Rhys factor is 25. That makes the band 0.57 eV wide at half its height in the cold, and 0.67 eV at 300 K. The two states' parabolas cross 1.2 eV up, which is the classical barrier to capture without light. Any error in HSE06's gap passes into these energies. Stiff modes rule the phonons' mean energy, and far softer ones the atoms' motion, so that Huang–Rhys factor can't be trusted. In our tests in GaN, this method's emission peaks were 0.15 to 0.9 eV too low.", "By this method a hole also traps itself in the perfect crystal, by 0.24 eV, so no more than the rest of its depth binds it to the defect.", "O₂ is taken as no richer than at 1000 K and 1 bar, and all else is at 0 K. With the Fermi level less than 1.79 eV below the conduction-band bottom its energy is below zero, so it would form until it had pushed the Fermi level back.", "With two or more holes, this defect may have a lower structure than the search found, since two O atoms can then bond, and not every pair was tried. So the values that this is likeliest to change aren't given, and the others are for the structures that were found.", "The remaining notes are on the crystal's structure and ground state.", "Without spin–orbit coupling, a wide gap in r²SCAN of an oxide of Bi is typically within about 10% of the measured edge of absorption."]}, "run_times": {"this_property": ["Our DFT code, r²SCAN single point, 7 runs: from 14 s (28 atoms, 48 k-points) to 2.8 min (84 atoms, 1 k-point, spin-polarised) on 4 vCPUs, summing to 7.4 min.", "Our DFT code, HSE06 single point (28 atoms, 18 k-points): 51 s on 16 vCPUs (AMD EPYC).", "Our DFT code, r²SCAN single point with band energies, 2 runs (28 atoms, 48 k-points): 9 s (bands at 4 k-points) and 48 s (bands at 13 k-points) on 4 vCPUs (Intel Xeon).", "Our DFT code, r²SCAN DFPT Γ-point phonons, permittivity and Born charges with their ground state (28 atoms, 48 k-points, 48-point k-mesh for the density and further k-points of its own for the field's response): 2.8 min on 4 vCPUs (AMD EPYC 9R05).", "pydefect, finite-size charge corrections, 14 runs: 2 to 6 s each on 4 vCPUs, summing to 48 s.", "Its runs, timed or not, include those on the perfect crystal, and any on an element, but not those behind its hull of competing phases."]}}